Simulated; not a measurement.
{"step": "SiHCl3* → SiCl3* + H*", "covered_by": "Br*, 10 in the cell, or 6.5 a nm²", "face": "NbSi₂(10-12)", "about": "Part of a network of reactions for the thermal atomic layer deposition of NbSi2 on itself. The slab was cut from the crystal at rev-vdW-DF2's lattice (a = 4.810, c = 6.607 Å), and is 7.6 Å thick, with its lowest 52% of atoms held and Si outermost. In rev-vdW-DF2 it had the lowest surface energy, by only 1 to 3%, of 24 endings of 6 low-index faces that aren't polar, each in its smallest cell, at chemical potentials midway between those of the film's equilibria with its two neighbouring solids. In rev-vdW-DF2's tests of this slab with Cl, CO and an adatom, a finer k-mesh than the energies' moved an energy of adsorption by up to 0.006 eV (0.5%), a wider cell (where the site was the same) by 0.01 eV (1.0%), and more held layers by 0.03 eV (2.5%), where the percentages are of those energies' mean size.", "method": "Plane-wave PAW DFT in our DFT code. rev-vdW-DF2 made the structures and vibrations, from starts that learned potentials proposed, and r²SCAN+rVV10, optB88-vdW and RPBE are single points on those structures. optB88-vdW is close kin to rev-vdW-DF2, so their agreement shows little. RPBE has no dispersion, so it binds large fragments too weakly, to the slab and to each other. A star marks what is adsorbed. Energies are electronic, with no zero-point energy unless they say so. PET-MAD ran with D3 dispersion. The slab is Nb27Si60, with its lowest 45 atoms held, in a cell of 1.53 nm² by 25 Å, with a dipole correction. Its k-mesh is 2×2 shifted for structures and 3×3 shifted for energies, which are extrapolated from a Gaussian smearing of 0.2 eV. Each energy had a search for lower electronic states. rev-vdW-DF2's also tested for a magnet, and the other methods have spin only where it found one. In a bond or a structure the slab's atoms are marked (s) and the layer's (l), and z is from the slab's highest atom under the layer alone. Atoms count as bonded within 1.22 times the sum of their covalent radii plus 0.1 Å, and hollows of different stacking aren't told apart. Wavenumbers are with the slab held still, so by the reduced mass the stretch of a bond to one of its atoms is too low, by up to about half where that atom is much the lighter. The layer is held still too, so the stretch of a heavy atom's bond to one of its light atoms can be several times too low. The layer's copies are spectators, and whatever the equation names is added to them. Every structure has that same count, which stay whole on the slab but are arranged anew, and its energy is taken against the layer alone, as its own search arranged it, which needn't be the lowest way. What is added can squeeze the spectators into the rest of a small cell, which can cost more than on a wide face at this coverage. Only a metal atom that is added, bare or in a complex, may bond to spectators, and not if one of its ligands is their like. Any other bond to one counts as another species, and so as another step. Whether such a layer would form, or last at a process's temperature, isn't tested here. Each reactant and product is at its lowest found, in a cell of its own with the whole layer. But SiHCl3* was sought by landing the free molecule, so a lower form may lie behind a barrier. A path may pass through such a form, and the values still count from the given one.", "the_layer_alone_in_rev-vdW-DF2": {"copies_by_their_bonds": {"Br to 1 Nb and 1 Si": 6, "Br to 1 Si": 3, "Br to 1 Nb and 2 Si": 1}, "it_rebuilds_the_face": "It moves atoms of the slab by up to about 1.2 Å."}, "search": "The learned potential PET-MAD began 18 scans and 40 guesses with the bonds half made, tried tops in 112 further arrangements of the spectators, and refined the lowest. DFT tried 2 of its lowest paths, and a lower one may exist. Moves between sites, of the spectators too, are taken to be faster than the step.", "known_errors": ["Against 15 barriers of small molecules on Ru, Rh, Ir and NiAl, derived from measurements (three are those of functionals that match molecular beams, one of them RPBE), the mean absolute error was 0.41 eV (46% of the mean size) in rev-vdW-DF2, 0.50 (55%) in r²SCAN+rVV10, 0.35 (39%) in optB88-vdW and 0.16 (18%) in RPBE. On average rev-vdW-DF2 put the 7 from the gas 0.56 eV (77%) too low, the 5 splittings on the surface 0.29 eV (31%) too low and the 3 recombinations 0.28 eV (22%) too high. In rev-vdW-DF2, 29 differences between them of over 0.2 eV (0.87 on average) were 58% off, and 86% had the right sign. So rev-vdW-DF2 missed our pass mark (0.2 eV and 25%, with differences under 50% off and 85% right in sign). RPBE met it. Trends between faces are barely tested. No measured case had a halogen, a precursor or a large ligand, or was on Mo or a silicide.", "That check is of clean faces. Among spectators only two values were checked, water's binding among O on Ru and CO's barrier to burning among O on Rh (with 0.44 of a layer, against the measured 0.5), and the mean absolute error was 0.18 eV (20% of the mean size) in rev-vdW-DF2, 0.33 (37%) in r²SCAN+rVV10, 0.18 (21%) in optB88-vdW and 0.27 (30%) in RPBE. These are too few for a pass.", "A lower arrangement may exist. A fragment that is no step's reactant has seldom had such a start.", "Of 161 random states and tops on covered faces, a search twice as long from another seed found one lower by over 0.1 eV for 29 (18%), by 1.12 eV at most, and only a higher one for 25. It found one for 1 of the 2 that had none.", "In 14 random cases with no spin in the narrower cells, VASP's r²SCAN+rVV10 gave the saddles' heights over their two ends within 0.008 eV of this program's on average (1.0% of their mean size), and 0.04 eV at worst."], "outcome": "The top is a saddle that was converged on DFT's forces, with a negative curvature along its mode. DFT relaxations from its two sides gave the structures before and after it. Those could stop at 0.05 eV/Å, so either may be a shelf and no true minimum.", "top_above_the_reactants_eV": {"covered": {"rev-vdW-DF2": 1.31, "r²SCAN+rVV10": 1.45, "optB88-vdW": 1.46, "RPBE": 2.37, "range": "1.06 eV, 64% of their mean size (0.15 eV without RPBE)"}, "clean": {"rev-vdW-DF2": 0.14, "r²SCAN+rVV10": 0.14, "optB88-vdW": 0.21, "RPBE": 0.43}}, "top_above_the_free_molecule_eV": {"covered": {"rev-vdW-DF2": 0.98, "r²SCAN+rVV10": 1.08, "optB88-vdW": 1.0, "RPBE": 2.59, "range": "1.61 eV, 114% of their mean size (0.10 eV without RPBE)", "signs": "agree"}, "clean": {"rev-vdW-DF2": -0.26, "r²SCAN+rVV10": -0.26, "optB88-vdW": -0.3, "RPBE": 0.64}}, "rise_of_the_top_from_the_clean_face_eV": {"rev-vdW-DF2": 1.24, "r²SCAN+rVV10": 1.34, "optB88-vdW": 1.3, "RPBE": 1.95, "range": "0.71 eV, 49% of their mean size (0.10 eV without RPBE)", "signs": "agree"}, "rates": {"about": "By transition-state theory, at kT/h over the highest in free energy of the top and the two sides, with no tunnelling, diffusion or count of equivalent paths. Where two fragments meet, a constant is per site, and is to be multiplied by both coverages. The adsorbate's atoms vibrate harmonically on a rigid slab, with imaginary modes and those under 50 cm⁻¹ raised to that, which understates the entropy of what is loosely bound. They leave out the layer's own vibrations and the entropy of its arrangements. The products apart have no energy here, so no rise to them is counted.", "°C": [200, 300, 400], "forward": {"rev-vdW-DF2_zero_point_change_to_the_top_eV": -0.06, "rev-vdW-DF2_prefactor_over_the_top_at_300_°C_per_s": "3.0e+11", "log10_rate_constant_per_s": {"rev-vdW-DF2": [-1.9, 0.5, 2.1], "r²SCAN+rVV10": [-3.4, -0.8, 1.0], "optB88-vdW": [-3.4, -0.8, 1.0], "RPBE": [-13.1, -8.8, -5.8], "range": [11.2, 9.3, 7.9], "range_without_RPBE": [1.5, 1.3, 1.1]}}, "from_the_gas": {"about": "Of an ideal gas that is trapped at every collision, and then either leaves or takes this step, on 15 sites a nm². It assumes a free way to where the path begins, which may be a ready hole in the layer, so the real chance may be orders of magnitude lower.", "collisions_per_site_and_s_at_10_Pa": [6900.0, 6300.0, 5800.0], "log10_chance_per_collision_if_the_way_in_is_free": {"rev-vdW-DF2": [-14.9, -13.0, -11.6], "r²SCAN+rVV10": [-16.0, -13.9, -12.3], "optB88-vdW": [-15.1, -13.1, -11.7], "RPBE": [-32.1, -27.1, -23.6], "range": [17.2, 14.1, 12.0], "range_without_RPBE": [1.1, 0.9, 0.7]}}}, "in_rev-vdW-DF2": {"apart": {"SiHCl3*": "it lies clear of the slab", "H*": "H to 1 Nb and 1 Si"}, "along_the_path": {"before": {"eV_against_the_top_on_the_structures_mesh": -0.27, "parting_Si2–H3_Å": 1.48, "bonded": "it lies clear of the slab"}, "top": {"eV_against_the_top_on_the_structures_mesh": 0.0, "parting_Si2–H3_Å": 1.64, "bonded": "Si to 1 Nb; H to 1 Nb"}, "after": {"eV_against_the_top_on_the_structures_mesh": -0.26, "parting_Si2–H3_Å": 2.45, "bonded": "Si to 1 Nb; H to 1 Nb and 1 Si"}}, "at_the_top": {"bonds_to_the_slab_Å": {"Si2–Nb(s)": [3.07], "H3–Nb(s)": [1.91]}, "own_bonds_Å": {"Cl1–Si2": 2.07, "Si2–H3": 1.64, "Si2–Cl4": 2.06, "Si2–Cl5": 2.05}, "bader_charge_e": -0.23, "bader_charges_e": {"Cl1": -0.73, "Si2": 2.51, "H3": -0.58, "Cl4": -0.71, "Cl5": -0.73}, "work_function_eV": {"the_layer_alone": 4.99, "with_it": 5.09}, "wavenumbers_cm-1": "116i 57 64 82 99 103 162 189 205 323 401 520 546 955 1584", "to_the_nearest_spectators_Å": ["Cl5–Br(l) 3.26", "Cl4–Br(l) 3.38", "Cl5–Br(l) 3.40"], "structure_Å": "Cl1 0.00 0.00 2.64; Si2 1.04 1.69 2.06; H3 2.10 1.42 0.84; Cl4 2.53 1.95 3.47; Cl5 -0.10 3.35 2.47; Nb(s) 1.49 1.53 -0.96; Br(l) -1.54 5.48 0.46; Br(l) 3.65 -0.84 1.91; Br(l) -2.83 1.99 0.95"}}, "notes": ["On the clean face, the saddle's mode hardly changes the reacting Si–H distance, so it's mainly another motion, such as a turn, a slide or an approach to the slab.", "In RPBE the reactant lies above the free molecule at this structure, so barriers and rates from that state mean little there."], "doubts": ["Some of these results are doubtful; see the notes after them."], "notes_on_the_results": {"doubts": ["SiHCl3*, with the layer, moves an atom of the slab by about 1.21 Å, so it doesn't simply lie on the face as that was cut.", "In rev-vdW-DF2 3 of 5 starts of SiHCl3* on the clean face didn't stay as they were. The lowest of those became SiCl3* + H*, 0.62 eV below the given state, which may be short-lived.", "H*, with the layer, moves an atom of the slab by about 1.17 Å, so it doesn't simply lie on the face as that was cut.", "The top, with the layer, moves an atom of the slab by about 1.21 Å, so it doesn't simply lie on the face as that was cut."]}, "run_times": ["a search for a fragment's layers with the learned potential PET-MAD (109 atoms): 3,248 s on 16 vCPUs (AMD EPYC).", "anneals by molecular dynamics, and relaxations with a learned potential, and not DFT (97 atoms): 101 s on one shared H100.", "relaxations with a learned potential, and not DFT (97 atoms): 2 s on one shared H100.", "rev-vdW-DF2 relaxation of a slab in our DFT code, 5 runs (97 atoms): 84 to 143 s each on 16 vCPUs (AMD EPYC, Intel Xeon).", "rev-vdW-DF2 single point on a slab in our DFT code, with a search for lower electronic states, 3 runs (97 to 102 atoms): 35 to 570 s each on 16 vCPUs (AMD EPYC, Intel Xeon).", "a search for a fragment's poses with the learned potential PET-MAD (92 atoms): 611 s on 16 vCPUs (AMD EPYC).", "a search for a step's saddles with the learned potential PET-MAD, 2 runs (92 to 102 atoms): 1,451 to 1,535 s each on 16 vCPUs (AMD EPYC).", "a search for a fragment's poses among spectators with the learned potential PET-MAD (102 atoms): 751 s on 16 vCPUs (Intel Xeon).", "rev-vdW-DF2 search for a saddle and its ends in our DFT code, with the learned potential PET-MAD choosing the steps (102 atoms): 718 s on 16 vCPUs (AMD EPYC).", "r²SCAN+rVV10 single point on a slab in our DFT code, with a search for lower electronic states, 2 runs (97 to 102 atoms): 182 to 418 s each on 16 vCPUs (AMD EPYC, Intel Xeon).", "optB88-vdW single point on a slab in our DFT code, with a search for lower electronic states, 2 runs (97 to 102 atoms): 50 to 148 s each on 16 vCPUs (AMD EPYC, Intel Xeon).", "RPBE single point on a slab in our DFT code, with a search for lower electronic states, 2 runs (97 to 102 atoms): 42 to 140 s each on 16 vCPUs (AMD EPYC, Intel Xeon).", "rev-vdW-DF2 force constants of an adsorbate by finite differences in our DFT code (102 atoms): 740 s on 16 vCPUs (Intel Xeon)."]}